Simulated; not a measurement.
{"formula": "Cr3Ir5", "space_group": "Amm2", "property": "magnetocrystalline anisotropy and orbital moments", "method": {"name": "r²SCAN with spin–orbit coupling, in the projected form, by second variation, summed by tetrahedra", "program": "dft", "known_error": "On 20 ferromagnetic metals in our tests, given their measured structures and orders, it had the measured easy direction for 16 and the anisotropy constant within a factor of two for 10, but another order can reverse its sign. r²SCAN has no unique form for spins that can tilt. On 60 random magnets with small cells, in the DFT code but with smearing, older PAW data and coarser k-meshes, the spin–orbit part in its multicollinear form, which we trust less, differed from the projected form's by a median of 21%, and had the other sign for 6. In the projected form, second variation came within 10% of self-consistent runs for 56 of the 58 of those that had both."}, "notes": ["With so heavy an element, second variation can be a third off a self-consistent result.", "The anisotropy is for 0 K, and includes the dipolar energy. We haven't tested the orbital moments against measurements.", "The remaining notes are on the crystal's structure and ground state.", "r²SCAN puts the magnetic metals Cr, Fe and Co too low in energy beside many of their compounds, so one that has been made can seem unstable, most of all where that element is among its competing phases.", "r²SCAN can give a metal moments that are too large, or that the real one lacks, and can choose the wrong order.", "r²SCAN's large moments on Cr made several metals' volumes over 5% too large in our tests."], "caution": "The crystal's structure or ground state is in some doubt; see the notes after the results.", "structure": {"cell": {"a": 4.331, "b": 5.42, "c": 9.319}, "sites": [["Cr", "2a", 0, 0, -0.004], ["Cr", "2a", 0, 0, 0.5], ["Cr", "2b", 0.5, 0, 0.169], ["Ir", "2b", 0.5, 0, 0.6653], ["Ir", "4d", 0, 0.2498, 0.2462], ["Ir", "4e", 0.5, 0.2518, 0.9174]], "relaxed_in": "r²SCAN", "starting_structure": "a calculated one, made by putting other elements into a structure from the Materials Project or the Crystallography Open Database and relaxing it with the learned potential PET-OMat"}, "values": {"anisotropy_constant_MJ_per_m3": 0.82, "anisotropy_energy_meV_per_magnetic_atom": 0.19, "easy_axis": "b", "hard_axis": "c", "direction_is_clear_of_the_k_point_error": true, "spin_magnetisation_T": 0.12, "orbital_moments_μB": {"spins along b": {"Cr1": 0.074, "Cr2": 0.071, "Cr3": 0.05, "Ir1": 0.092, "Ir2": 0.05, "Ir3": 0.04}, "spins along a": {"Cr1": 0.061, "Cr2": 0.044, "Cr3": 0.047, "Ir1": 0.084, "Ir2": 0.034, "Ir3": 0.048}}}, "ground_state": {"method": "r²SCAN", "program": "dft", "energy_above_hull_meV_per_atom": 7, "magnetic_order": "ferrimagnetic"}, "notes_on_the_results": {"notes": ["In the calculated order, spins are opposed in all of the Cr1–Cr3 pairs at 2.70 Å and in all of the Cr1–Cr2 pairs at 2.71 Å. An element's sites are numbered as they come in the structure. The real crystal's pattern can be another.", "Spin–orbit coupling is added to the collinear state by second variation. In r²SCAN the spin moments within atomic spheres are Cr1 −2.55, Cr2 2.38, Cr3 2.43, Ir1 −0.44, Ir2 −0.21, Ir3 −0.16 μB. The magnetic atoms are taken to be those of Cr1, Cr2 and Cr3.", "The easiest direction is b. Spins along a cost 0.188 meV per magnetic atom more, and along c, the hardest, 2.263. The barrier between the first two is K = 0.82 MJ/m³, to within about 0.23 from the k-points and how they are summed.", "In meV per magnetic atom, the energy along a less that along b is made of +0.256 from spin–orbit coupling in second variation with smearing, −0.054 from removing the smearing and −0.014 from the dipolar fields between the atoms (without a sample's shape). Half the change in each element's spin–orbit energy is Cr −0.102, Ir +0.380. That splits what two elements cause together equally between them, and would add up to the first part if second order were exact.", "Orbital moments are means over a site's atoms, projected on orthogonalised (Löwdin) atomic orbitals, in second variation, and positive where parallel to the atom's spin.", "The anisotropy field 2|K|/M would be 17.1 T and the hardness 8.41, but no field, magnetic hardness or energy product is given as a value where μ₀M is under 0.2 T.", "The dipolar part is summed over the spin density of the run without spin–orbit coupling. It leaves out each atom's field on itself, taking an atom to be all the points that lie nearest to it.", "In its projected form, r²SCAN sees the spin density only along the direction that is being tested, so a tilt of the spins away from that direction has no exchange field.", "The finest k-mesh has 11,907 points. The directions' energies are summed on it by tetrahedra, which have no smearing but converge more slowly with the k-mesh. The density, the spin and orbital moments and the elements' shares have a Gaussian smearing of 0.1 eV. The PAW data and the cutoff, of 627 eV, are the defaults of the DFT code.", "The remaining notes are on the crystal's structure and ground state.", "Another structure of this formula, one from Alexandria in space group Cmmm, lies 7 meV per atom below the crystal."]}, "run_times": {"this_property": ["r²SCAN single point (8 atoms, 441 k-points, spin-polarised): 83 s on 4 vCPUs (Intel Xeon).", "NumPy and SciPy, dipolar sum over the spin density: 6 s on 4 vCPUs (Intel Xeon).", "r²SCAN single point with force-theorem magnetic anisotropy, continued from the converged state, 2 runs (8 atoms, 441 k-points, spin-polarised): 17 min (3,528-point k-mesh for the non-self-consistent bands) and 40 min (11,907-point k-mesh for the non-self-consistent bands) on 4 vCPUs (Intel Xeon).", "Together these used 3.9 vCPU-hours."]}}